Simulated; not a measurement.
{"formula": "Ca2GaGeP", "space_group": "P2_1/m", "property": "dielectric response", "method": {"name": "r²SCAN perturbation theory for the field, and r²SCAN+rVV10 finite displacements for the vibrations, at 0 K", "program": "dft", "known_error": "In our tests against measurements, in r²SCAN, electronic permittivities were typically 5% off (81 crystals)."}, "caution": "Some of these results are doubtful; see the notes after them.", "values": {"static_permittivity": null, "electronic_permittivity": null, "ionic_permittivity": null, "refractive_index": null, "principal_refractive_indices": null, "birefringence": null, "reflectance_below_the_gap": null, "electronic_polarisability_Å3_per_formula_unit": null, "static_permittivity_tensor": null, "electronic_permittivity_tensor": null, "born_charges_e": null, "infrared_active_frequencies_cm-1": null, "permittivity_that_each_adds": null, "other_optical_frequencies_cm-1": null, "highest_polar_longitudinal_frequency_cm-1": null}, "structure": {"cell": {"a": 7.187, "b": 4.098, "c": 8.721, "beta": 106.81}, "sites": [["Ca", "2e", 0.1724, 0.25, 0.3989], ["Ca", "2e", 0.229, 0.25, 0.969], ["Ga", "2e", 0.4988, 0.25, 0.7282], ["Ge", "2e", 0.6996, 0.25, 0.3042], ["P", "2e", 0.8285, 0.25, 0.8225]], "relaxed_in": "r²SCAN+rVV10", "starting_structure": "a calculated one from the Alexandria database"}, "ground_state": {"method": "r²SCAN+rVV10", "program": "dft", "energy_above_hull_meV_per_atom": 70, "magnetic_order": "none"}, "notes_on_the_results": {"notes": ["The numbers that follow are only as calculated, and are too unsure to count as results. In r²SCAN+rVV10 the gap is only 0.06 eV, under our limit of 0.1 eV, below which the response to a field may not be converged.", "Electronic permittivity ε∞, with the ions held: 18.57 along b, and from 10.32 to 12.52 in the plane of a and c, with a mean of 13.81. Well below the gap and above the vibrations, the mean gives a refractive index of 3.716, and the birefringence is 1.097. The least direct gap is only 0.72 eV in r²SCAN+rVV10, whose gaps are usually too narrow, so the electronic permittivity and the figures that grow with it may be too large. In our tests r²SCAN's ε∞ was 7% above measurement in GaAs, but 29% in Cu₂O, whose band edge has d states.", "Born charges in e, as means over directions: Ca1 +2.21, Ca2 +2.49 (principal values +2.09, +2.49 and +2.90), Ga +1.87 (principal values +0.22, +1.83 and +3.56), Ge −3.18 (principal values −4.96, −2.39 and −2.20), P −3.39 (principal values −4.48, −2.92 and −2.78).", "Static permittivity, with the ions free and the cell held: 25.8 along b, and from 17.7 to 21.6 in the plane of a and c, with a mean of 21.7. Of the 7.90 that the ions add to the mean permittivity, 1.26 comes from the vibration at 105 cm⁻¹ (kinetic energy 65% Ca and 27% Ge), 1.18 from that at 222 cm⁻¹ (54% Ge and 45% Ga) and 1.03 from that at 264 cm⁻¹ (71% P and 29% Ca). The lowest vibration that adds 0.1 or more is at 96 cm⁻¹ (40% Ca, 27% Ga, 17% Ge and 16% P), and adds 0.17. The polar vibrations' mean frequency, weighted by what each adds and taken over inverse squares, is 154 cm⁻¹.", "Optical vibrations at Γ, without the longitudinal shift, run from 62 to 390 cm⁻¹, and number 27. The lowest optical vibration's kinetic energy is 51% Ga, 33% Ge and 13% Ca, and the highest one's 75% P and 23% Ga. With the field that a long polar wave brings, the highest frequency in any direction is 402 cm⁻¹.", "The remaining notes are on the crystal's structure and ground state.", "In r²SCAN+rVV10, a gap as narrow as this crystal's is often half the real one, or less."]}, "run_times": {"this_property": ["r²SCAN+rVV10 finite-difference Γ-point phonons with their ground state (10 atoms, 168 k-points): 3.4 min on 16 vCPUs (Intel Xeon).", "r²SCAN DFPT permittivity and Born charges with their ground state (10 atoms, 168 k-points, further k-points of its own for the field's response): 64 s on 16 vCPUs (AMD EPYC).", "Together these used 71 vCPU-minutes."]}}